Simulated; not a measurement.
{"formula": "Cr2VI6", "space_group": "C2/m", "property": "band gap", "method": {"name": "HSE06, without phonons or spin–orbit coupling, but for the values that name the coupling", "program": "dft", "known_error": "In our tests on 44 magnetic insulators of 3d metals, HSE06 missed the measured gap, mostly an edge of absorption, by 0.7 eV on average, and was usually too wide."}, "notes": ["The least direct gap is taken within one spin.", "HSE06's band edges were sought on its k-mesh, at points where the ground state's bands lie at or near their edges, and where its own levels pointed to a narrower gap. So a place that symmetry doesn't fix is usually taken from those bands, and is only rough.", "HSE06 can hold up moments and open a false gap in a compound that is really a metal, as many with one d electron or a mixed valence are.", "That is with the moments along c, and is only an estimate, since a magnet's band edges may be other states in the two methods.", "Coordinates of k are in the reciprocal axes of the conventional cell.", "The remaining notes are on the crystal's structure and ground state.", "r²SCAN+U+rVV10 can choose the wrong magnetic order, or give one to a crystal that really has none."], "caution": "The crystal's structure or ground state is in some doubt; see the notes after the results.", "values": {"band_gap_eV": 1.65, "gap_type": "indirect", "valence_top_at": "near k = (0.86, 0, −0.4)", "conduction_bottom_at": "near k = (0.18, 0.23, −0.49)", "least_direct_gap_eV": 1.81, "least_direct_gap_at": "near k = (1.04, 0.19, −0.48)", "band_gap_with_spin_orbit_eV": 1.64, "sizes_of_the_largest_moments_within_atomic_spheres_μB": {"Cr": 3.73, "V": 2.69}}, "structure": {"cell": {"a": 18.813, "b": 4.008, "c": 8.172, "beta": 103.06}, "sites": [["Cr", "4i", 0.3384, 0, 0.6594], ["V", "2a", 0, 0, 0], ["I", "4i", 0.1588, 0, 0.0993], ["I", "4i", 0.1655, 0, 0.5774], ["I", "4i", 0.5054, 0, 0.7584]], "relaxed_in": "r²SCAN+U+rVV10 (U = 1 eV on Cr and 1 eV on V)", "starting_structure": "a calculated one from the Alexandria database"}, "ground_state": {"method": "r²SCAN+U+rVV10", "program": "dft", "energy_above_hull_meV_per_atom": 15, "band_gap_eV": 0.43, "band_gap_with_spin_orbit_eV": 0.43, "magnetic_order": "ferromagnetic", "kind_of_order_is_decided_in_this_method": false}, "notes_on_the_results": {"notes": ["Both edges belong to the majority spin.", "The gap with spin–orbit coupling is HSE06's, less the 0.01 eV that the coupling takes from the gap in r²SCAN+U+rVV10 on this structure.", "The remaining notes are on the crystal's structure and ground state.", "The magnetic order is undecided, since the lowest states are too close to rank with confidence.", "The gap depends on the order: in r²SCAN+U+rVV10 and on the same k-points, another state, with opposed spins and no net moment, has a gap that is 0.18 eV wider."]}, "run_times": {"this_property": ["HSE06 single point with band energies (9 atoms, 30 k-points, bands at 8 k-points, spin-polarised): 93 s on 16 vCPUs (Intel Xeon)."]}}